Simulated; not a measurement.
{"formula": "MgCu", "space_group": "Pm-3m", "property": "relaxed structure and formation energy", "method": {"name": "r²SCAN", "program": "dft", "known_error": "On alloys and other crystals with few anions or none in our tests, it missed measured formation enthalpies by 0.05 eV per atom and volumes by 1.5% on average. Its competing phases and elements may have used any of our builds. Put on one zero, their energies agreed within 0.13 meV per atom in nine of ten, but about one magnetic run in fifty ended in another state."}, "notes": ["A learned potential took the relaxation's first steps, and DFT finished it. No distortion of lower symmetry was looked for, except any that an order of spins or orbitals brings, so the crystal may be unstable against one.", "The hull is built from a list of measured and predicted phases of these elements, in the same method. Most of those were relaxed by a learned potential and then loosely by DFT, which in a few left the potential's cell as it was.", "In our tests the cohesive energies of 22 transition metals missed by 0.4 eV per atom on average, and a compound carries its elements' errors in proportion.", "The states at the Fermi level are averaged over about 0.1 eV.", "The formation energy is relative to hcp Mg and fcc Cu.", "The relaxed crystal is itself among the listed phases, one from the Materials Project."], "caution": "Some of these results are doubtful; see the notes after them.", "values": {"formation_energy_eV_per_atom": -0.061, "energy_above_hull_meV_per_atom": 50, "cohesive_energy_eV_per_atom": 2.86, "band_gap_eV": 0.0, "states_at_fermi_level_per_eV_per_atom": 0.28, "unenhanced_sommerfeld_coefficient_mJ_per_K2_per_mol_of_atoms": 0.66, "density_g_per_cm3": 4.81, "volume_Å3_per_atom": 15.18, "magnetic_order": "none", "dimensions_of_bonding": 3, "is_polar": false, "nearest_neighbours_Å": {"Mg–Cu": 2.7}, "neighbours": {"Mg": "8 Cu at 2.70 Å and 6 Mg at 3.12 Å", "Cu": "8 Mg at 2.70 Å and 6 Cu at 3.12 Å"}, "lowest_mixture_of_other_formulas": [{"formula": "MgCu2", "space_group": "Fd-3m", "share_of_atoms": 0.5, "formation_energy_eV_per_atom": -0.126, "structure_is_from": "the Materials Project"}, {"formula": "Mg2Cu", "space_group": "Fddd", "share_of_atoms": 0.5, "formation_energy_eV_per_atom": -0.095, "structure_is_from": "the Materials Project"}], "energy_above_that_mixture_meV_per_atom": 50}, "structure": {"cell": {"a": 3.119}, "sites": [["Mg", "1a", 0, 0, 0], ["Cu", "1b", 0.5, 0.5, 0.5]], "relaxed_in": "r²SCAN", "before_relaxation": {"source": "a calculated one from the Materials Project", "space_group": "Pm-3m", "cell": {"a": 3.156}, "sites": [["Mg", "1a", 0, 0, 0], ["Cu", "1b", 0.5, 0.5, 0.5]]}}, "notes_on_the_results": {"notes": ["Learned potentials relaxed some other structures of this formula and put them higher, and DFT didn't calculate them, so one may still be lower. The nearest is in space group P2_1/m, and is estimated to lie about 20 meV per atom higher.", "No lower state came from starting with parallel spins."]}, "run_times": {"relaxation_and_ground_state": ["The learned potential PET-MAD, first guess at the structure, which DFT may not use (2 atoms): 14 s on 4 vCPUs (AMD EPYC).", "r²SCAN single point, 4 runs (2 atoms): from 2 s (250 k-points, spin-polarised) to 5 s (2,048 k-points, light settings) on 4 vCPUs, summing to 15 s.", "r²SCAN relaxation (2 atoms, 2,916 k-points, 5 steps): 4 s on 4 vCPUs (AMD EPYC 9R45).", "r²SCAN relaxation (2 atoms, 6,912 k-points, 4 steps): 3 s on one H100 GPU.", "r²SCAN single point with band energies (2 atoms, 1,458 k-points, bands at 231 k-points): 10 s on 4 vCPUs (Intel Xeon Platinum 8259CL).", "Together these used 2.9 vCPU-minutes and 3 s of an H100."]}}